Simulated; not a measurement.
{"formula": "InCl", "space_group": "Cmcm", "property": "spin–orbit splittings at the band edges", "method": {"name": "r²SCAN with spin–orbit coupling", "program": "dft", "known_error": "In our tests on 11 semiconductors with no atom heavier than tellurium, r²SCAN's split-off energies were typically 5% under the measured ones (in Carrier and Wei, arXiv:cond-mat/0403409), while its gaps are usually too narrow, and its spin splittings have had only one test against measurement (Sakano et al., arXiv:1205.3005)."}, "notes": ["The bands, and so the gap, were made self-consistent with spin–orbit coupling, with no atom moved.", "The crystal has an inversion, which with time reversal keeps every level twofold, so no band's spins are split.", "Coordinates of k are in the reciprocal axes of the conventional cell.", "The remaining notes are on the crystal's structure and ground state.", "The gap of a halide in r²SCAN+rVV10 is typically 25 to 35% too narrow, by our tests."], "structure": {"cell": {"a": 4.187, "b": 12.122, "c": 4.434}, "sites": [["In", "4c", 0, 0.1075, 0.25], ["Cl", "4c", 0, 0.3395, 0.25]], "relaxed_in": "r²SCAN+rVV10", "starting_structure": "a calculated one from the Materials Project"}, "values": {"r²SCAN_gap_without_the_coupling_eV": 1.17, "r²SCAN_gap_with_the_coupling_eV": 1.15, "valence_top_at": "near k = (0.52, 0.02, 0)", "conduction_bottom_at": "near k = (0.42, 0, 0)", "valence_spin_splitting_meV": 0, "valence_spin_splitting_coefficient_α_eV_Å": 0, "conduction_spin_splitting_meV": 0, "conduction_spin_splitting_coefficient_α_eV_Å": 0}, "ground_state": {"method": "r²SCAN+rVV10", "program": "dft", "energy_above_hull_meV_per_atom": 7, "magnetic_order": "none"}, "notes_on_the_results": {"notes": ["Without the coupling, neither edge is a threefold level that lies clear of the other bands, so no split-off energy is given."]}, "run_times": {"this_property": ["r²SCAN single point, 2 runs (4 atoms): 4 s (100 k-points) and 6 s (324 k-points) on 4 vCPUs (AMD EPYC).", "r²SCAN single point with band energies, 3 runs (4 atoms, 100 k-points): from 4 s (bands at 31 k-points) to 6 s (bands at 106 k-points) on 4 vCPUs (AMD EPYC), summing to 15 s.", "r²SCAN+SOC single point with band energies (4 atoms, 100 k-points, with a search for the band edges over many further k-points): 6 s on 16 vCPUs (AMD EPYC).", "Together these used 3.3 vCPU-minutes."]}}